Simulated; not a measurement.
{"formula": "CrRh5Ga4", "space_group": "Pmmm", "property": "electric field gradients and quadrupole couplings", "method": {"name": "r²SCAN", "program": "dft", "known_error": "In our tests on 74 crystals, none a known magnet or with a U, 83 quadrupole couplings lay typically 10% from the measured ones, but small ones can be far off, and in four salts with nearly degenerate d orbitals Fe's Mössbauer splittings were mostly 1.6 to 3 times too large."}, "notes": ["The gradients are for atoms at rest. Vzz is the tensor's principal value of largest size. A coupling is the size of eQVzz/h, for the isotope's tabulated quadrupole moment Q (Stone, IAEA, INDC(NDS)-0833, 2021). A site's number counts its element's sites in the structure's order.", "The gradients are those of the magnetic state, whose order, uneven filling of the orbitals or slight distortion can give a site a gradient or an asymmetry that the structure's symmetry forbids. Where it makes a site's atoms differ, the largest is given. An NQR line leaves out the hyperfine field of that order, which would split it.", "The remaining notes are on the crystal's structure and ground state.", "r²SCAN puts the magnetic metals Cr, Fe and Co too low in energy beside many of their compounds, so one that has been made can seem unstable, most of all where that element is among its competing phases.", "A non-collinear magnetic order, of which none was calculated, may be lower.", "r²SCAN can give a metal moments that are too large, or that the real one lacks, and can choose the wrong order."], "caution": "Some of these results are doubtful; see the notes after them.", "values": {"sites": {"Cr": {"Vzz_1e21_V_per_m2": 0.79, "asymmetry": 0.7, "isotope": "53Cr", "quadrupole_coupling_size_MHz": 2.88, "highest_NQR_line_MHz": 1.55}, "Rh1": {"Vzz_1e21_V_per_m2": 0.6, "asymmetry": 0.2}, "Rh2": {"Vzz_1e21_V_per_m2": null}, "Rh3": {"Vzz_1e21_V_per_m2": -0.36, "asymmetry": 0.61}, "Rh4": {"Vzz_1e21_V_per_m2": 0.94, "asymmetry": 0.93}, "Rh5": {"Vzz_1e21_V_per_m2": -1.28, "asymmetry": 0.08}, "Rh6": {"Vzz_1e21_V_per_m2": -0.5, "asymmetry": 0.25}, "Ga1": {"Vzz_1e21_V_per_m2": -0.25, "asymmetry": 0.68, "Vzz_axis": "at 36° to its shortest bond (to Rh)", "isotope": "69Ga", "quadrupole_coupling_size_MHz": 1.05, "highest_NQR_line_MHz": 0.565}, "Ga2": {"Vzz_1e21_V_per_m2": -1.52, "asymmetry": 0.47, "Vzz_axis": "at 39° to its shortest bond (to Rh)", "isotope": "69Ga", "quadrupole_coupling_size_MHz": 6.29, "highest_NQR_line_MHz": 3.26}}}, "structure": {"cell": {"a": 2.977, "b": 5.985, "c": 15.282}, "sites": [["Cr", "2m", 0, 0.2313, 0], ["Rh", "1d", 0.5, 0, 0.5], ["Rh", "1h", 0.5, 0.5, 0.5], ["Rh", "2s", 0.5, 0, 0.1141], ["Rh", "2s", 0.5, 0, 0.3053], ["Rh", "2t", 0.5, 0.5, 0.1023], ["Rh", "2t", 0.5, 0.5, 0.3032], ["Ga", "4u", 0, 0.2497, 0.4006], ["Ga", "4u", 0, 0.2568, 0.2005]], "relaxed_in": "r²SCAN", "starting_structure": "a calculated one from the Alexandria database"}, "ground_state": {"method": "r²SCAN", "program": "dft", "energy_above_hull_meV_per_atom": 32, "magnetic_order": "antiferromagnetic"}, "notes_on_the_results": {"notes": ["In 10²¹ V/m², Vzz comes out as +0.21 (asymmetry 0.47) at Rh2. That isn't given as a value, since it changes much with the k-points.", "At Ga1, a coarser mesh of k-points changes the gradient by 9%.", "By Löwdin's projections, Ga1's p orbital along the axis of Vzz holds 0.72 electrons, and the two across it 0.72 each on average; Ga2's p orbital along the axis of Vzz holds 0.77 electrons, and the two across it 0.73 each on average. These counts move charge from anions to cations, so they compare only between sites with like neighbours, and to about 0.03 electron. In our tests an imbalance of under 0.2 electron followed the gradient poorly.", "At Cr, Rh1, Rh3, Rh4, Rh5 and Rh6, a coarser mesh of k-points may change the gradient by up to a quarter, or by 0.04 × 10²¹ V/m² where it is small.", "Where the asymmetry is near 1, Vzz's sign and axis say little.", "The remaining notes are on the crystal's structure and ground state.", "The crystal's relaxation began in space group P4/mmm with 10 atoms in the primitive cell, and didn't keep that symmetry."]}, "run_times": {"this_property": ["r²SCAN single point with electric field gradients, 2 runs (40 atoms, spin-polarised): 2.2 min (147 k-points) and 3.4 min (240 k-points) on 16 vCPUs (AMD EPYC).", "r²SCAN single point (40 atoms, 256 k-points, spin-polarised): 7.5 min on 16 vCPUs (AMD EPYC).", "Together these used 3.5 vCPU-hours."]}}